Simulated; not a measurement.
{"formula": "ZrRhIn5", "space_group": "P4/mmm", "property": "optical response and colour of a metal", "method": {"name": "r²SCAN", "program": "dft", "known_error": "In our tests on 21 metals, its reflectance near 633 nm missed the measured one by 4 percentage points in the median, but by 19 to 28 in copper, TiN and AuAl₂, and in an earlier test by 38 in VN."}, "notes": ["The spectrum is that of independent particles, without local fields or spin–orbit coupling. The free electrons' damping isn't calculated, but taken as 0.1 eV. The transitions between bands are smeared by 0.1 eV, and their lifetimes, which would smooth peaks and dips, are left out.", "A reflectance is a flat surface's at normal incidence, and the colour is that of its mirror reflection in daylight. They and ε are means over polarisations. The film is free-standing and has that mean ε, and the sunlight is AM1.5G. The sphere is far smaller than the wavelength, and a value for a range is a mean over photon energy. The dip is the lowest clear local minimum from 390 to 750 nm, and its place is only rough.", "The lowest plasmon is taken as the first energy at which ε₁ rises through zero with an ε₂ under 2, or under 5 if that zero is sharp. The strongest peak of energy loss can lie far higher. Over 8 eV ε₁ often grazes zero, so the plasmon can be many eV wide, and another zero could have counted. Its energy hasn't been tested against measurement."], "values": {"unscreened_plasma_energy_of_free_electrons_eV": 4.91, "least_unscreened_plasma_energy_over_polarisations_eV": 3.64, "polarisation_of_plasmon_and_onset": "across c", "lowest_plasmon_eV": 12.75, "interband_onset_eV": null, "reflectance_percent": {"450 nm": 53, "550 nm": 52, "633 nm": 52, "650 nm": 52}, "permittivity_at_633_nm": {"ε1": 4.5, "ε2": 22}, "dip_in_reflectance": {"wavelength_nm": 480, "reflectance_percent": 51}, "interband_ε2": {"0.5 eV": 25, "0.75 eV": 22, "1 eV": 21, "1.25 eV": 21, "1.5 eV": 23, "2 eV": 22, "3 eV": 17, "5 eV": 8.5}, "colour_CIELAB": {"L*": 77, "a*": 1, "b*": 0, "C*": 1}, "sunlight_absorbed_by_an_opaque_piece_percent": 43, "daylight_through_a_10_nm_film_percent": 20, "width_of_hyperbolic_range_eV": 0.0, "absorption_of_a_small_sphere_in_water_um2_per_um3": {"400 to 700 nm": 13, "700 to 1350 nm": 5.7}, "mean_interband_ε2_from_800_to_2500_nm": 22}, "structure": {"cell": {"a": 4.557, "c": 7.295}, "sites": [["Zr", "1a", 0, 0, 0], ["Rh", "1b", 0, 0, 0.5], ["In", "1c", 0.5, 0.5, 0], ["In", "4i", 0, 0.5, 0.2952]], "relaxed_in": "r²SCAN", "starting_structure": "a calculated one from the Alexandria database"}, "ground_state": {"method": "r²SCAN", "program": "dft", "energy_above_hull_meV_per_atom": 5, "magnetic_order": "none"}, "notes_on_the_results": {"notes": ["The free electrons' plasma energy is 4.91 eV (5.4 across c and 3.6 along c). The plasmon is given for light polarised across c, where the crystal conducts best. That polarisation's ε₁ first rises through zero at 1.52 eV, but with an ε₂ of 20 that is too damped to count as a plasmon. The lowest zero that is sharp, or has little loss, is the plasmon at 12.75 eV.", "For light polarised across c, the ε₂ of the transitions between bands is already over 1 at 0.3 eV, the lowest energy that is looked at, so no onset is given. A clear window, in which it stays under 1 just above the plasmon, is looked for only where the plasmon lies under 5 eV.", "At 633 nm, depending on the polarisation, it reflects 50% across c and 56% along c, a contrast of 6 points.", "The absorption of a small sphere of it in water has no strong, clear peak between 0.5 and 5 eV, but rises to 62 μm² per μm³ by 5 eV. The sphere's plasmon needs ε₁ near −3.5 and a small ε₂.", "From 2.36 eV to 3.19 eV, ε₁ is negative for one polarisation and positive for another, and that is the widest of several such stretches. But to count as hyperbolic it has to be larger in size than ε₂ in both, and no such range is 0.05 eV wide. Within that stretch it comes nearest at 2.64 eV, where ε is 4.3 + 16i across c and −7.1 + 25i along c."]}, "run_times": {"this_property": ["r²SCAN single point with independent-particle optics (7 atoms, 384 k-points, 54 empty bands): 11 min on 4 vCPUs (AMD EPYC)."]}}